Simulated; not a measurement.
{"formula": "NaLiTi3O7", "space_group": "Fmmm", "property": "electric field gradients and quadrupole couplings", "method": {"name": "r²SCAN", "program": "dft", "known_error": "In our tests on 74 crystals, 83 quadrupole couplings of various elements lay typically 10% from the measured ones, and within 25% four times in five, though small ones can be far off."}, "notes": ["The gradients are for atoms at rest. Vzz is the tensor's principal value of largest size. A coupling is the size of eQVzz/h, for the isotope's tabulated quadrupole moment Q (Stone, IAEA, INDC(NDS)-0833, 2021). A site's number counts its element's sites in the structure's order.", "The remaining notes are on the crystal's structure and ground state.", "In a wide-gap oxide of Ti, V, Nb, Ta, Mo or W, the gap in r²SCAN is typically 0 to 15% below the measured edge of absorption, by our tests."], "caution": "Some of these results are doubtful; see the notes after them.", "values": {"sites": {"Na": {"Vzz_1e21_V_per_m2": -0.66, "asymmetry": 0.17, "Vzz_axis": "along b (towards a neighbouring O)", "isotope": "23Na", "quadrupole_coupling_size_MHz": 1.65, "highest_NQR_line_MHz": 0.83}, "Li": {"Vzz_1e21_V_per_m2": -0.086, "asymmetry": 0.76, "isotope": "7Li", "quadrupole_coupling_size_MHz": 0.083, "highest_NQR_line_MHz": 0.045}, "Ti1": {"Vzz_1e21_V_per_m2": 1.61, "asymmetry": 0.02, "isotope": "49Ti", "quadrupole_coupling_size_MHz": 9.6, "highest_NQR_line_MHz": 2.06}, "Ti2": {"Vzz_1e21_V_per_m2": -1.53, "asymmetry": 0.58, "isotope": "49Ti", "quadrupole_coupling_size_MHz": 9.11, "highest_NQR_line_MHz": 1.88}, "O1": {"Vzz_1e21_V_per_m2": -1.87, "asymmetry": 0.81, "isotope": "17O", "quadrupole_coupling_size_MHz": 1.16, "highest_NQR_line_MHz": 0.316}, "O2": {"Vzz_1e21_V_per_m2": 1.74, "asymmetry": 0.09, "isotope": "17O", "quadrupole_coupling_size_MHz": 1.08, "highest_NQR_line_MHz": 0.323}, "O3": {"Vzz_1e21_V_per_m2": -0.51, "asymmetry": 0.72, "isotope": "17O", "quadrupole_coupling_size_MHz": 0.317, "highest_NQR_line_MHz": 0.088}, "O4": {"Vzz_1e21_V_per_m2": 1.12, "asymmetry": 0.86, "isotope": "17O", "quadrupole_coupling_size_MHz": 0.696, "highest_NQR_line_MHz": 0.188}}}, "structure": {"cell": {"a": 5.714, "b": 11.212, "c": 16.467}, "sites": [["Na", "8h", 0, 0.1296, 0], ["Li", "8i", 0, 0, 0.1833], ["Ti", "8f", 0.25, 0.25, 0.25], ["Ti", "16m", 0, 0.1272, 0.3913], ["O", "8h", 0, 0.3334, 0], ["O", "16j", 0.25, 0.25, 0.1317], ["O", "16m", 0, 0.134, 0.2638], ["O", "16n", 0.2238, 0, 0.3938]], "relaxed_in": "r²SCAN", "starting_structure": "a calculated one from the Materials Project"}, "ground_state": {"method": "r²SCAN", "program": "dft", "energy_above_hull_meV_per_atom": 0, "magnetic_order": "none"}, "notes_on_the_results": {"notes": ["Where the asymmetry is near 1, Vzz's sign and axis say little."]}, "run_times": {"this_property": ["r²SCAN single point with electric field gradients (24 atoms, 160 k-points): 11 s on 16 vCPUs (Intel Xeon)."]}}